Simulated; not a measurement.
{"formula": "GdTbCu2O2Te2", "space_group": "P4mm", "property": "magnetic ground state among collinear orders", "method": {"name": "r²SCAN", "program": "our DFT code", "known_error": "On compounds whose moments are Gd's in our tests, it told rightly whether a magnet has a net moment or is an antiferromagnet in 74 of 88, and gave a net moment to 14 of the 68 antiferromagnets. Its competing phases and elements may have used any of our builds. Put on one zero, their energies agreed within 0.13 meV per atom in nine of ten, but about one magnetic run in fifty ended in another state."}, "notes": ["The moments are spins alone, and a site's is that within a sphere whose radius is about 0.4 of its atom's shortest bond.", "The values with spin–orbit coupling rest on a further run, with no atom moved and the spins started along c. All the others leave it out. That run, and the one without it on the same k-points, are VASP's in r²SCAN, since our DFT code can't add it with our PAW files that hold 4f electrons in the core. VASP's hold them there too.", "Tb is calculated as trivalent, with its 4f electrons held in the core, so their moment and levels are left out. Its PAW file is pslibrary's, regenerated with an added f projector that was set by agreement with VASP.", "Tb's filled 4f level can really lie above the anions' bands, and narrow the gap greatly.", "The gap in r²SCAN is typically 20 to 30% too narrow, by our tests.", "With spin–orbit coupling a gap in r²SCAN is usually too narrow, so it needn't be nearer the real one than the gap without.", "The ground state's values with spin–orbit coupling are our DFT code's without it, plus the changes that VASP finds in r²SCAN, since our DFT code can't add it with our PAW files that hold 4f electrons in the core."], "caution": "Some of these results are doubtful; see the notes after them.", "structure": {"cell": {"a": 4.006, "c": 9.381}, "sites": [["Gd", "1a", 0, 0, 0], ["Tb", "1b", 0.5, 0.5, 0.2337], ["Cu", "2c", 0.5, 0, 0.6175], ["O", "2c", 0.5, 0, 0.1192], ["Te", "1a", 0, 0, 0.4331], ["Te", "1b", 0.5, 0.5, 0.8018]], "relaxed_in": "r²SCAN", "starting_structure": "a calculated one from the Open Quantum Materials Database"}, "values": {"magnetic_order_without_the_4f_moments_of_Tb": "antiferromagnetic", "kind_of_order_is_decided_in_this_method": true, "net_moment_without_the_4f_moments_of_Tb_μB_per_formula_unit": 0.0, "site_moments_without_the_4f_moments_of_Tb_μB": {"Gd": [6.85, -6.85]}, "with_spin_orbit": {"sizes_of_spin_moments_without_the_4f_moments_of_Tb_μB": {"Gd": 6.83}}, "without_it_on_the_same_k_points": {"sizes_of_spin_moments_without_the_4f_moments_of_Tb_μB": {"Gd": 6.86}}, "list_of_orders": [{"order": "the ground state's order (spins opposed in all of the Gd–Gd pairs at 4.01 Å and none at 9.38 Å)", "energy_meV_per_magnetic_atom": -2.0}, {"order": "spins opposed in all of the Gd–Gd pairs at 4.01 Å and all at 9.38 Å", "energy_meV_per_magnetic_atom": -2.0}, {"order": "spins opposed in half of the Gd–Gd pairs at 4.01 Å and all at 9.38 Å", "energy_meV_per_magnetic_atom": -1.1}, {"order": "spins opposed in half of the Gd–Gd pairs at 4.01 Å and none at 9.38 Å", "energy_meV_per_magnetic_atom": -1.0}, {"order": "parallel spins", "energy_meV_per_magnetic_atom": 0}]}, "ground_state": {"method": "r²SCAN", "program": "our DFT code", "energy_above_hull_meV_per_atom": 37}, "notes_on_the_results": {"notes": ["By their coarse meshes of k-points, the list's energies can be several meV off.", "Spins are opposed in all of the Gd–Gd pairs at 4.01 Å and in none at 5.66 Å. The spins form alternating (110) layers, 2.8 Å apart.", "This is the lowest state found from six collinear starts. The list's distances and energies, per Gd, are from rougher runs with fewer k-points, on the structure relaxed from parallel spins. With the full k-points, and relaxed only where that promised a gain, this state lies 2.0 meV per Gd below parallel spins. Relaxing this order promised next to no gain, so its structure is the one to which the parallel start relaxed. The list leaves out further states, from 0.0 up.", "The ground state's band edges weren't searched for again with spin–orbit coupling, so its gap with that may be too wide."]}}